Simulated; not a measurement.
{"formula": "Ag2SnTeSe2", "space_group": "Cmc2_1", "property": "point defect", "of": {"defect": "Sn on Ag's site"}, "method": {"name": "HSE06 supercell at one k-point, with the atoms held where r²SCAN+rVV10 left them after a search in PBEsol, and corrected for its size", "program": "VASP 6.6.1, with our DFT code for the band gap and the permittivities, and pydefect 0.10.1 for the correction"}, "notes": ["Charges from +3 to +1 were calculated, in a supercell of 48 atoms whose images lie 10.5 Å apart. There, at one mean-value k-point, away from Γ, VASP relaxed twelve defect structures with PBEsol, and then, with r²SCAN+rVV10, the best at each charge that the defect held. A relaxation stops, often at its first step in the second functional, once it is predicted to gain under 4 meV more in the first or 8 meV in the second, and that gain is counted. One that runs out of steps may have up to 50 meV left. The size correction (after Kumagai and Oba) uses a static permittivity of 10.7 to 12.9 by axis, from our DFT code's perturbation theory with r²SCAN. That functional gives this crystal a direct gap of only 0.27 eV, so the permittivity is a rough one, from a coarse k-mesh that avoids the points of high symmetry.", "A shallow level's depth isn't the hybrid's own, since the model takes its mass and permittivity from the study in r²SCAN.", "The remaining notes are on the crystal's structure and ground state.", "The ground state's two gaps alone don't show whether spin–orbit coupling has inverted the bands.", "r²SCAN+rVV10 puts Cu's and Ag's filled d levels too high, so such a compound's gap is typically 0.6 to 1.1 eV too narrow, and can close."], "caution": "Some of these results are doubtful; see the notes after them.", "values": {"host_band_gap_eV": 0.75, "stable_charges": [1, 0], "further_charges_may_be_stable": true, "transition_levels": [{"charges": "+1/0", "above_valence_band_eV": 0.75, "below_conduction_band_eV": 0.0, "kind": "shallow donor"}]}, "structure": {"cell": {"a": 12.781, "b": 7.557, "c": 7.246}, "sites": [["Ag", "8b", 0.1724, 0.1549, 0], ["Sn", "4a", 0, 0.3161, 0.4534], ["Te", "4a", 0, 0.3271, 0.8446], ["Se", "8b", 0.1682, 0.1672, 0.3611]], "relaxed_in": "r²SCAN+rVV10", "starting_structure": "a calculated one from the Alexandria database"}, "ground_state": {"method": "r²SCAN+rVV10", "program": "our DFT code", "energy_above_hull_meV_per_atom": 61, "magnetic_order": "none"}, "notes_on_the_results": {"notes": ["VASP then ran HSE06 on three of the defect's structures and on the perfect cell, with the atoms held. Those are the states that were stable in r²SCAN or might become so, and the hybrid hasn't tested any other charge. The valence-band top is the perfect cell's highest level, moved by r²SCAN's step from its k-point to the true top, and the gap of 0.7 eV is HSE06's by our DFT code. These values leave out spin–orbit coupling, which narrows the ground state's gap by 0.09 eV.", "As the Fermi level rises through the gap, the defect's charge goes from +1 to 0. (+1/0) is shallow: no supercell had that charge, and a hydrogen-like model with a calculated band mass of 0.085 free-electron masses binds it by under 0.01 eV. No negative state was found to be stable in the gap.", "Counting from the valence-band top, the study from r²SCAN+rVV10's energies, in the same gap, has (+1/0) shallow, under 0.01 eV from the conduction-band bottom by a hydrogen-like model.", "At a charge of +1, it has 3 Se at 2.73 to 2.89 Å and 1 Ag at 3.06 Å, where Ag had 3 Se at 2.63 Å and 1 Te at 2.80 Å (of which 1 Te is now 4.17 Å away), and lies 1.7 Å off the site.", "No run was made at a charge of 0, so a deeper state there isn't ruled out. No run was made at a negative charge, since the search stops where PBEsol shows no level of the defect's own for more electrons, so such a state isn't ruled out.", "With so narrow a gap in r²SCAN the bands are far from parabolic, so the band mass is rough, and so is a shallow level's depth. Only the nearest neighbours are listed, so longer bonds may be left out."], "on_the_method": {"known_error": "This sort of defect wasn't checked systematically, but donors' levels deeper than 0.1 eV were 0.3 eV from measured ones on average, and anion vacancies' 0.5 eV."}}, "run_times": {"this_property": ["Our DFT code, r²SCAN single point, 2 runs (12 atoms): 8 s (36 k-points) and 26 s (5×5×5 k-mesh) on 4 vCPUs.", "Our DFT code, r²SCAN single point with band energies, 3 runs (12 atoms, 72 k-points): from 17 s (bands at 4 k-points) to 1.8 min (bands at 76 k-points) on 4 vCPUs (Intel Xeon), summing to 2.4 min.", "Our DFT code, HSE06 single point with band energies, 2 runs (12 atoms, 60 k-points): 3.6 min (bands at 2 k-points) and 4.6 min (bands at 5 k-points) on 16 vCPUs (AMD EPYC).", "Our DFT code, HSE06 single point (12 atoms, 60 k-points): 3.1 min on 16 vCPUs (AMD EPYC).", "Our DFT code, r²SCAN single point with band energies (12 atoms, 64 k-points, bands at 4 k-points): 22 s on 4 vCPUs (AMD EPYC).", "Our DFT code, r²SCAN DFPT permittivity and Born charges with their ground state (12 atoms, 3×3×3 k-mesh): 4.0 min on 16 vCPUs (AMD EPYC).", "Our DFT code, r²SCAN DFPT Γ-point phonons with their ground state (12 atoms, 3×3×3 k-mesh): 17 min on 16 vCPUs (AMD EPYC).", "pydefect, finite-size charge corrections, 18 runs: 2 to 3 s each on 4 vCPUs (AMD EPYC), summing to 42 s.", "Its runs, timed or not, include those on the perfect crystal, and the semilocal search for the defect's structures."]}}